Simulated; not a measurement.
{"series": "Ru(cymene)(chd)* → Ru(chd)* + cymene* (cymene is p-cymene, C10H14) (chd is 1,3-cyclohexadiene, C6H8), on the clean faces of conductors", "what_changes": "the face", "about": "These values are gathered from the members' own records, and the series may have further members that aren't given here. A pair of members is compared in the methods that have both. The methods disagree on it if two put it in opposite orders, each by more than any stated margin, and it's otherwise too close to tell if one is within that margin. Signs are counted likewise. A percentage is null where the mean size is within the margin. Agreement between methods doesn't show that they're right.", "quantities": [{"quantity": "the reaction's energy, in eV", "methods_and_checks": ["Plane-wave PAW DFT. rev-vdW-DF2 made the structures and vibrations, from starts that learned potentials proposed, and r²SCAN+rVV10, optB88-vdW and RPBE are single points on those structures. optB88-vdW is close kin to rev-vdW-DF2, so their agreement shows little, and RPBE has no dispersion, so it binds large fragments too weakly. A star marks what is adsorbed. Each fragment is alone in its cell on a clean face, where a film that grows is crowded and rough. Energies are electronic, with no zero-point energy unless they say so. Against 9 binding energies of H, O and small molecules on Ru, Rh and Ir, derived from measurements, the mean absolute error was 0.33 eV (29% of the mean size) in rev-vdW-DF2, 0.49 (43%) in r²SCAN+rVV10, 0.33 (29%) in optB88-vdW and 0.29 (25%) in RPBE. In rev-vdW-DF2, all of them were too strong. RPBE's error is mostly that of NH₃ and two alkanes, which it binds too weakly or not at all. In rev-vdW-DF2, 7 differences between them of over 0.2 eV (0.61 on average) were 25% off, and 100% had the right sign. So rev-vdW-DF2 missed our pass mark (0.2 eV and 25%, with differences under 50% off and 85% right in sign). Trends between faces are barely tested. No measured case had a halogen, a precursor or a large ligand, or was on Mo or a compound. In all 26 whole reactions that were checked against tabulated enthalpies (of metal halides, carbonyls and RuO₄), all four methods put the way from the gaseous precursor to the film too far uphill, by a mean 1.6 to 1.9 eV a molecule (47% to 57% of the mean size). Their spread doesn't show this error, and how it's shared among the steps is unknown."], "members": [{"member": "Ru(0001)", "note": "Ru(cymene)(chd)* is taken as it lands from the gas, with no full bond from its Ru to the slab. A form with one may be much lower, and may be the one in which it lands on another face.", "rev-vdW-DF2": -2.61, "r²SCAN+rVV10": -2.8, "optB88-vdW": -2.56, "RPBE": -2.27}, {"member": "Ru(10-11)", "note": "Ru(cymene)(chd)* is taken as it lands from the gas, with no full bond from its Ru to the slab. A form with one may be much lower, and may be the one in which it lands on another face. Ru(chd)* has a ring that lies on the slab, and holds its Ru by only one carbon, so it's well on the way to splitting.", "rev-vdW-DF2": -3.44, "r²SCAN+rVV10": -3.68, "optB88-vdW": -3.39, "RPBE": -2.82}, {"member": "Ru(10-15)", "note": "Ru(cymene)(chd)* has a ring that lies on the slab, and holds its Ru by only one carbon, so it's well on the way to splitting.", "rev-vdW-DF2": -0.59, "r²SCAN+rVV10": -0.72, "optB88-vdW": -0.57, "RPBE": -0.88}], "agreement": {"margin": 0.05, "all methods but RPBE": {"on_each_member's_sign": {"agree": 3, "disagree": 0}, "on_each_pair's_order": {"agree": 3, "disagree": 0}}, "all methods": {"on_each_member's_sign": {"agree": 3, "disagree": 0}, "on_each_pair's_order": {"agree": 3, "disagree": 0}}, "r²SCAN+rVV10 against rev-vdW-DF2": {"on_each_member's_sign": {"agree": 3, "disagree": 0}, "on_each_pair's_order": {"agree": 3, "disagree": 0}, "mean_difference": -0.187, "mean_absolute_difference_as_percent_of_the_mean_size": 8.4, "mean_absolute_difference_in_changes_between_members_as_percent_of_their_mean_size": 3.9}, "optB88-vdW against rev-vdW-DF2": {"on_each_member's_sign": {"agree": 3, "disagree": 0}, "on_each_pair's_order": {"agree": 3, "disagree": 0}, "mean_difference": 0.04, "mean_absolute_difference_as_percent_of_the_mean_size": 1.8, "mean_absolute_difference_in_changes_between_members_as_percent_of_their_mean_size": 1.1}, "RPBE against rev-vdW-DF2": {"on_each_member's_sign": {"agree": 3, "disagree": 0}, "on_each_pair's_order": {"agree": 3, "disagree": 0}, "mean_difference": 0.223, "mean_absolute_difference_as_percent_of_the_mean_size": 18.8, "mean_absolute_difference_in_changes_between_members_as_percent_of_their_mean_size": 31.9}}}, {"quantity": "the barrier, as the rise from the reactants to the highest of them, the top and the products, in eV", "methods_and_checks": ["Plane-wave PAW DFT. rev-vdW-DF2 made the structures and vibrations, from starts that learned potentials proposed, and r²SCAN+rVV10, optB88-vdW and RPBE are single points on those structures. optB88-vdW is close kin to rev-vdW-DF2, so their agreement shows little, and RPBE has no dispersion, so it binds large fragments too weakly. A star marks what is adsorbed. Each fragment is alone in its cell on a clean face, where a film that grows is crowded and rough. Energies are electronic, with no zero-point energy unless they say so. Against 15 barriers of small molecules on Ru, Rh, Ir and NiAl, derived from measurements (three are those of functionals that match molecular beams, one of them RPBE), the mean absolute error was 0.41 eV (46% of the mean size) in rev-vdW-DF2, 0.50 (55%) in r²SCAN+rVV10, 0.35 (39%) in optB88-vdW and 0.16 (18%) in RPBE. On average rev-vdW-DF2 put the 7 from the gas 0.56 eV (77%) too low, the 5 splittings on the surface 0.29 eV (31%) too low and the 3 recombinations 0.28 eV (22%) too high. In rev-vdW-DF2, 29 differences between them of over 0.2 eV (0.87 on average) were 58% off, and 86% had the right sign. So rev-vdW-DF2 missed our pass mark (0.2 eV and 25%, with differences under 50% off and 85% right in sign). RPBE met it. Trends between faces are barely tested. No measured case had a halogen, a precursor or a large ligand, or was on Mo or a silicide. In all 26 whole reactions that were checked against tabulated enthalpies (of metal halides, carbonyls and RuO₄), all four methods put the way from the gaseous precursor to the film too far uphill, by a mean 1.6 to 1.9 eV a molecule (47% to 57% of the mean size). Their spread doesn't show this error, and how it's shared among the steps is unknown."], "members": [{"member": "Ru(0001)", "note": "On the lowest proposed path DFT couldn't converge this step's saddle, so the barrier is only an estimate, which may be too high or too low. Ru(cymene)(chd)* is taken as it lands from the gas, with no full bond from its Ru to the slab. A form with one may be much lower, and may be the one in which it lands on another face. ", "rev-vdW-DF2": 1.08, "r²SCAN+rVV10": 1.08, "optB88-vdW": 1.02, "RPBE": 1.08}, {"member": "Ru(10-11)", "note": "On the lowest proposed path DFT couldn't converge this step's saddle, so the barrier is only an estimate, which may be too high or too low. Ru(cymene)(chd)* is taken as it lands from the gas, with no full bond from its Ru to the slab. A form with one may be much lower, and may be the one in which it lands on another face. Ru(chd)* has a ring that lies on the slab, and holds its Ru by only one carbon, so it's well on the way to splitting. The top had the program's warning on its electronic state: cancelled moments. ", "r²SCAN+rVV10": 1.38, "optB88-vdW": 1.25, "RPBE": 1.03}, {"member": "Ru(10-15)", "note": "Ru(cymene)(chd)* has a ring that lies on the slab, and holds its Ru by only one carbon, so it's well on the way to splitting. ", "r²SCAN+rVV10": 0.67, "optB88-vdW": 0.67, "RPBE": 0.78}]}]}